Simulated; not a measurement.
{"formula": "TlEuOs2O8", "space_group": "C2/c", "property": "orbital make-up of the electronic states", "method": {"name": "r²SCAN, with Löwdin's projections of the states", "program": "our DFT code", "known_error": "In our tests on 61 crystals, our DFT code and VASP agreed within 0.05 eV on a centre and 1 point on a share nine times in ten, but another choice of orbitals often changes a share by 10 to 60% of itself, and typically moves a centre by 0.1 eV, or by 0.3 for an early metal's d and 0.7 for a metal's p."}, "notes": ["Our DFT code projects the states on free atoms' orbitals, made orthogonal by Löwdin's method, and our own script averages over energy, so counts and shares are approximate.", "A shell's centre is the mean energy of the middle 80% of its filled states, over all its element's atoms, and its marks are the means around their 10% and 90% points. Its count includes its share of the bonds, so a formally empty shell has one too.", "What a shell has below the lowest energy that is counted, as in the 2s bands of N, O and F, is left out, so its count can be short.", "Energies are from the Fermi level, and states are counted down to −12 eV, or −17 for Tl 6s. A shell may have gaps between its marks, so its centre is a mean and needn't be a level. Weight in a distant band can pull a mark far out, and the centre too.", "Densities of states are of both spins, and are converged to about 5%, except beside narrow peaks and in dips. Those at the Fermi level are averaged over about 0.1 eV, so beside a steep edge they take in its tail.", "The rest of the states lies in shells that aren't named, such as most elements' outer s, or in no orbital, as between the atoms. Most metals' empty p shells aren't projected on, so their neighbours' counts and shares take in part of that weight.", "The d shell of Eu is wide enough to take in part of the neighbours' states, so its weight in the filled states and at the Fermi level can be too high.", "These states are calculated without spin–orbit coupling, which would split Eu 4f, Os 5d and Tl 6p.", "The remaining notes are on the crystal's structure and ground state.", "r²SCAN can make the volume of a compound of divalent Eu 5% too small. It also binds trivalent Eu too weakly, by about 0.6 eV for each Eu atom beyond its usual error, in our test against measurement.", "The magnetic orders were compared without spin–orbit coupling, which is strong on Os, and can change which is lowest.", "r²SCAN can give a metal moments that are too large, or that the real one lacks, and can choose the wrong order."], "caution": "The crystal's structure or ground state is in some doubt; see the notes after the results.", "structure": {"cell": {"a": 10.772, "b": 10.753, "c": 7.294, "beta": 130.54}, "sites": [["Tl", "4e", 0, 0.224, 0.25], ["Eu", "4e", 0, 0.7706, 0.25], ["Os", "8f", 0.1992, 0.4942, 0.7091], ["O", "8f", 0.0278, 0.3949, 0.985], ["O", "8f", 0.1246, 0.085, 0.6668], ["O", "8f", 0.1962, 0.4374, 0.4533], ["O", "8f", 0.2342, 0.1568, 0.1445]], "relaxed_in": "r²SCAN", "starting_structure": "a guess, made by putting other elements into another crystal's structure, and relaxing or resizing it with learned potentials"}, "values": {"filled_shells": {"Tl 6s": {"electrons_per_atom": 1.8, "centre_eV": -3.82, "lower_mark_eV": -7.0, "upper_mark_eV": -1.8}, "Tl 6p": {"electrons_per_atom": 0.5, "centre_eV": -3.96, "lower_mark_eV": -7.3, "upper_mark_eV": -0.5}, "Eu 5d": {"electrons_per_atom": 1.0, "centre_eV": -5.12, "lower_mark_eV": -7.8, "upper_mark_eV": -2.3}, "Eu 4f": {"electrons_per_atom": 6.5, "centre_eV": -0.67, "lower_mark_eV": -1.4, "upper_mark_eV": -0.3}, "Os 5d": {"electrons_per_atom": 5.0, "centre_eV": -5.75, "lower_mark_eV": -8.0, "upper_mark_eV": -0.6}, "O 2p": {"electrons_per_atom": 4.8, "centre_eV": -4.45, "lower_mark_eV": -7.5, "upper_mark_eV": -2.2}}, "states_at_the_fermi_level_per_eV_per_atom": 0.38, "mean_states_per_eV_per_atom_in_ranges_from_the_fermi_level": {"−1.5 to 0 eV": 0.56, "−0.3 to 0 eV": 0.56, "0 to 0.3 eV": 0.28, "0 to 1.5 eV": 0.48}, "shares_at_the_fermi_level_percent": {"Eu 4f": 56, "O 2p": 21, "Os 5d": 19, "Tl 6s": 1, "Tl 6p": 1, "Eu 5d": 1, "the rest": 1}, "states_at_the_fermi_level_per_eV_per_atom_of_its_element": {"Tl 6s": 0.056, "Tl 6p": 0.041, "Eu 5d": 0.033, "Eu 4f": 2.53, "Os 5d": 0.42, "O 2p": 0.12}}, "ground_state": {"method": "r²SCAN", "program": "our DFT code", "energy_above_hull_meV_per_atom": 0, "magnetic_order": "antiferromagnetic"}, "notes_on_the_results": {"notes": ["Within 1.5 eV of the Fermi level the density of states, per eV and atom and averaged over about 0.1 eV, is highest (1.14) at −0.50 eV. It stays above half of that from −0.88 to −0.12 eV. Within 1.5 eV of the Fermi level it is lowest (0.018) at the lower end of that range.", "The remaining notes are on the crystal's structure and ground state.", "Its Eu has a moment of about 6 μB, which marks it as trivalent, or nearly so. The real trivalent ion has no moment in its ground state, since its orbital moment, which is left out here, cancels its spin. r²SCAN also puts its one empty majority-spin 4f level at or just above the Fermi level, which closes any real gap or makes it far too narrow.", "r²SCAN puts europium's filled 4f states too high, which often closes a gap. In that functional the crystal's electrons nearly fill whole bands, so the real one may well be a semiconductor."]}, "run_times": {"this_property": ["Our DFT code, r²SCAN single point with density of states (48 atoms, 100 k-points, 432-point k-mesh for the density of states, spin-polarised): 16 min on 32 vCPUs (Intel Xeon)."]}}